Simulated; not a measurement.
{"formula": "Ti2BrCl3", "space_group": "Pmn2_1", "property": "magnetic ground state among collinear orders", "method": {"name": "r²SCAN+U+rVV10 (U = 1.4 eV on Ti)", "program": "dft", "known_error": "On oxides and halides with a U in our tests, it told rightly whether a magnet has a net moment or is an antiferromagnet in 158 of 184, missed measured ordered moments by 0.3 μB on average, and gave an order to 10 of 11 that really have none. Its competing phases and elements may have used any of our builds. Put on one zero, their energies agreed within 0.13 meV per atom in nine of ten, but about one magnetic run in fifty ended in another state."}, "notes": ["The moments are spins alone, and a site's is that within a sphere whose radius is about 0.4 of its atom's shortest bond.", "A label such as Ti1 counts that element's sites, in the structure's order.", "In our tests on five chlorides and bromides, the gap in r²SCAN with a U was up to 1.5 eV too narrow."], "caution": "Some of these results are doubtful; see the notes after them.", "values": {"magnetic_order": "ferrimagnetic", "kind_of_order_is_decided_in_this_method": true, "net_moment_μB_per_formula_unit": 0.0, "site_moments_μB": {"Ti1": 1.55, "Ti2": -1.54}, "list_of_orders": [{"order": "spins opposed in half of the Ti1–Ti2 pairs at 3.71 Å, half of the Ti2–Ti2 pairs at 6.36 Å and none of the Ti1–Ti2 pairs at 6.36 Å", "energy_meV_per_magnetic_atom": -30}, {"order": "spins opposed in half of the Ti1–Ti2 pairs at 3.71 Å, half of the Ti2–Ti2 pairs at 6.36 Å and half of the Ti1–Ti2 pairs at 6.36 Å", "energy_meV_per_magnetic_atom": -30}, {"order": "spins opposed in half of the Ti1–Ti2 pairs at 3.71 Å, half of the Ti2–Ti2 pairs at 6.36 Å and all of the Ti1–Ti2 pairs at 6.36 Å", "energy_meV_per_magnetic_atom": -30}, {"order": "the ground state's order (spins opposed in all of the Ti1–Ti2 pairs at 3.71 Å, none of the Ti2–Ti2 pairs at 6.36 Å and all of the Ti1–Ti2 pairs at 6.36 Å)", "energy_meV_per_magnetic_atom": -29}, {"order": "parallel spins", "energy_meV_per_magnetic_atom": 0}]}, "structure": {"cell": {"a": 3.768, "b": 6.473, "c": 11.919}, "sites": [["Ti", "2a", 0, -0.0852, -0.0009], ["Ti", "2a", 0, 0.5805, 0.5], ["Br", "2a", 0, 0.2531, 0.8666], ["Cl", "2a", 0, 0.2478, 0.3832], ["Cl", "2a", 0, 0.5802, 0.1153], ["Cl", "2a", 0, 0.9176, 0.6138]], "relaxed_in": "r²SCAN+U+rVV10 (U = 1.4 eV on Ti)", "starting_structure": "a calculated one from the Open Quantum Materials Database"}, "ground_state": {"method": "r²SCAN+U+rVV10", "program": "dft", "energy_above_hull_meV_per_atom": 4}, "notes_on_the_results": {"notes": ["By their coarse meshes of k-points, the list's energies can be several meV off.", "The crystal's relaxation moved far from the starting structure.", "Its opposed Ti moments are equal, as in an antiferromagnet, and it counts as ferrimagnetic only because no symmetry relates their sites. Spins are opposed in all of the Ti1–Ti2 pairs at 3.72 Å and in none of the Ti1–Ti1 pairs at 3.77 Å.", "No state is clearly lower than this one, of those found from 24 collinear starts. The list's distances and energies, per Ti, are from rougher runs with fewer k-points, on the structure relaxed from parallel spins. With the two compared states relaxed and with the full k-points, this state lies 26 meV per Ti below parallel spins. The order that is lowest in the list has no final run to set against this one, so the pattern of the opposed spins is in doubt. The list leaves out further states, from −29 up.", "The electrons with a U may settle in several states, and this is the lowest that a search found in this cell."]}}